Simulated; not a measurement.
{"material": "amorphous SiO₂/largely crystalline HfO₂ with an oxide layer of 75% V and 25% Ca", "family": "dipole layers between amorphous silica and largely crystalline hafnia", "design": {"dopant": "Ca", "codopant": "V", "share": 75}, "added_cations_1e14_per_cm2": {"Ca": 1.81, "V": 5.44}, "method": "Learned potentials made this structure. NEP89 quenched the two films, and PET-MAD relaxed them, and then, with every mass set to 25 u, melted the middle of the stack at 5000 K, held it at 3200 K for 4.5 ps, cooled it to 1400 K in 9 ps and then to 100 K, and relaxed it. r²SCAN at 500 eV (PAW, Γ point, dipole correction) then relaxed it for up to 12 steps, towards 0.12 eV/Å. Atoms tagged 0 stayed where the potentials put them, and those tagged 2 moved as one body. The undoped stacks' and crystalline oxides' values were calculated beforehand in the DFT code, with the same PAW files. A threshold shift is the vacuum step of a blank, which is the same stack with a layer of HfO₂, less this stack's.", "check_against_measurements": "This method missed its check: for six elements, differences between mean shifts were 0.32 V off, where 0.25 was allowed and predicting no change gives 0.44. That supports a large change's direction, and not its size. The other quantities are unchecked. No measured shift was compared for Ca. No measured shift was compared for V.", "limits": "There is no silicon channel, gate metal or fixed charge, and the layer was put at the interface by hand. The potentials have no explicit long-range electrostatics. PET-MAD's energies favour large dipoles more than r²SCAN's do, so it probably exaggerates differences between layers. The slab's free faces can set its gap. The melt's height is fixed by an assumed volume for each oxide, which the added thickness mostly repeats.", "note": "This is one small glass. Its step scatters from glass to glass by 0.6 to 1.2 V, depending on the layer, so only the mean of many is a prediction. A state's shares are as the DFT code divides it among the atoms, and another division would give other shares.", "zero_of_the_shifts": "The blank only adds HfO₂ to HfO₂, which should shift nothing, yet its vacuum step lies 0.26 ± 0.05 V from that of the stack with no layer, for an unknown cause. So the zero of these shifts is unsure by about that much, and those from the blank were mostly more negative than the measured ones.", "threshold_shift_of_all_cells_V": {"mean": -0.392, "standard_error": 0.072, "cells": 125, "mean_from_the_stack_with_no_layer": -0.116}, "r2SCAN": {"vacuum_step_hafnia_less_silica_eV": -1.056, "slab_gap_eV": 2.328, "highest_filled_state_shares": {"O": 0.94, "Si": 0.0, "Hf": 0.05, "V": 0.01, "Ca": 0.0}, "lowest_empty_state_shares": {"O": 0.27, "Si": 0.0, "Hf": 0.04, "V": 0.68, "Ca": 0.01}, "threshold_shift_V": 0.088, "largest_force_left_eV_per_angstrom": 0.145, "dopants": {"Ca": {"effective_coordination_number": 4.85, "oxygen_bond_angstrom": 2.385, "share_of_its_oxygens_on_Si": 0.18, "share_of_its_oxygens_on_Hf": 0.64}, "V": {"effective_coordination_number": 3.85, "oxygen_bond_angstrom": 1.709, "share_of_its_oxygens_on_Si": 0.17, "share_of_its_oxygens_on_Hf": 0.75}}, "Si_O_Si_bridges": 45, "oxygens_on_one_Si": 6, "O_O_bonds": 0}, "structure_from_the_learned_potentials": {"cell_angstrom": [10.5, 10.5, 30.0], "elements": "O O O Si O O Si O O Si Si Si O O Si Si O Si O Si O Si Si Si O O Si O Si O O O Si Si O O Si O O Si O O Si O O O O O O O O O O Si O Si Si O O Si O O O O O O O O Si O O O O Hf Hf O O O O O O O O Hf Hf O O Hf O O O Hf O O O O Hf Hf O O O O Hf O Hf O O O Hf O Hf Hf O O O O O Hf Hf Hf O O O Hf Hf O O Hf O Hf O O O Hf O Hf O O O O Hf O Hf O O V O V O O O V O Ca O O O O O O V V O O O V O Ca O", "tags": "0110111100111100010000100000110111010111101111010000110011100111100010102121122122212112121111111122221112222122121112211221221112222211211222111111111111111111111111111", "positions_angstrom": [[9.99, 1.163, 5.486], [7.082, 1.166, 11.129], [0.655, 5.996, 17.528], [6.334, 0.602, 7.275], [10.376, 8.366, 9.433], [7.219, 5.858, 13.237], [7.555, 4.961, 11.946], [0.204, 9.363, 11.878], [8.33, 4.993, 7.978], [7.31, 4.896, 9.242], [0.639, 1.902, 9.36], [4.635, 8.898, 9.953], [8.485, 9.588, 10.617], [10.47, 2.915, 10.425], [10.016, 8.405, 7.866], [2.273, 7.023, 7.096], [2.165, 5.665, 6.197], [6.084, 6.586, 14.114], [5.89, 4.426, 8.562], [10.462, 2.546, 6.275], [2.137, 4.033, 8.267], [7.879, 7.685, 6.052], [2.762, 4.694, 12.244], [8.198, 4.75, 6.361], [9.816, 9.944, 7.365], [5.176, 10.099, 6.723], [4.969, 8.501, 6.945], [7.59, 0.715, 6.257], [6.421, 2.606, 10.836], [7.244, 5.83, 10.547], [8.616, 7.689, 7.49], [4.87, 2.236, 10.404], [0.064, 4.336, 11.186], [10.065, 9.6, 10.425], [2.608, 6.528, 8.62], [7.522, 3.353, 9.868], [9.007, 10.452, 6.04], [3.012, 4.432, 16.287], [3.081, 4.79, 10.626], [7.122, 10.309, 10.259], [3.328, 0.845, 12.044], [3.49, 7.952, 6.501], [3.771, 7.582, 12.457], [6.817, 7.286, 15.39], [0.113, 0.443, 9.775], [4.154, 0.095, 14.536], [8.546, 9.016, 5.288], [9.138, 4.67, 11.876], [6.987, 0.029, 8.64], [0.841, 7.789, 7.145], [8.214, 6.169, 5.518], [1.482, 3.083, 5.914], [2.966, 8.867, 12.971], [3.077, 10.428, 13.358], [6.249, 7.796, 6.207], [5.566, 3.624, 7.163], [2.115, 5.208, 9.41], [3.922, 7.777, 10.858], [2.258, 1.834, 9.706], [2.477, 4.132, 6.682], [10.492, 2.224, 7.857], [6.557, 3.653, 12.112], [5.974, 9.304, 10.754], [3.827, 10.293, 9.712], [2.971, 6.238, 12.787], [5.664, 2.043, 7.475], [4.088, 3.887, 6.534], [4.992, 8.235, 8.534], [3.563, 1.223, 10.473], [6.736, 4.058, 6.114], [0.599, 5.374, 10.025], [9.41, 3.754, 5.931], [3.58, 0.398, 22.698], [8.716, 7.363, 20.452], [2.168, 5.654, 23.183], [7.516, 3.9, 18.918], [2.87, 9.053, 20.894], [8.789, 2.156, 24.662], [8.791, 9.152, 24.663], [2.426, 5.728, 21.11], [1.053, 0.405, 22.897], [6.304, 3.906, 22.898], [0.731, 9.156, 24.709], [6.181, 5.444, 18.673], [10.085, 0.404, 24.29], [5.613, 1.647, 16.362], [0.986, 9.132, 17.139], [2.169, 9.154, 23.183], [2.62, 7.257, 19.036], [8.79, 5.656, 24.665], [9.466, 10.346, 14.339], [8.554, 3.984, 20.605], [0.023, 7.946, 19.748], [2.105, 4.227, 19.106], [7.451, 5.752, 20.952], [5.409, 10.134, 20.08], [3.83, 7.16, 20.638], [2.23, 2.956, 17.521], [8.832, 7.399, 22.705], [3.539, 9.152, 24.656], [8.833, 0.4, 22.706], [0.73, 2.156, 24.71], [4.151, 0.351, 16.532], [4.789, 5.238, 20.104], [1.681, 9.054, 18.998], [6.305, 0.407, 22.897], [3.579, 3.902, 22.699], [1.051, 3.904, 22.895], [4.832, 7.404, 24.284], [10.247, 2.869, 20.269], [7.42, 9.156, 23.19], [2.167, 2.156, 23.182], [7.775, 9.048, 21.101], [5.978, 2.155, 24.711], [7.838, 6.674, 18.245], [2.848, 1.78, 16.082], [7.656, 2.212, 21.122], [4.832, 0.404, 24.283], [10.085, 3.904, 24.289], [1.074, 5.9, 19.429], [2.293, 2.179, 21.148], [1.054, 7.404, 22.896], [6.306, 7.406, 22.899], [3.59, 3.622, 20.56], [4.832, 3.904, 24.284], [5.979, 5.654, 24.712], [7.411, 9.347, 18.635], [7.328, 0.43, 20.337], [5.539, 7.526, 19.478], [7.419, 2.156, 23.189], [3.537, 2.153, 24.653], [3.539, 5.656, 24.654], [0.732, 5.654, 24.709], [10.084, 7.404, 24.288], [1.57, 0.234, 13.946], [0.606, 7.439, 16.182], [3.581, 7.4, 22.698], [0.478, 1.907, 17.773], [0.422, 8.081, 14.274], [8.83, 3.903, 22.706], [7.42, 5.655, 23.191], [5.979, 9.157, 24.71], [3.548, 0.675, 20.389], [3.338, 10.128, 18.405], [1.247, 0.326, 19.926], [0.242, 9.628, 13.607], [5.352, 9.208, 17.048], [6.791, 2.557, 17.45], [2.625, 7.111, 15.759], [8.201, 2.29, 16.65], [9.259, 6.114, 15.808], [5.79, 9.07, 18.676], [4.997, 5.547, 14.78], [4.546, 3.116, 14.823], [9.163, 0.564, 19.253], [6.666, 1.419, 18.692], [5.85, 4.098, 17.171], [9.883, 5.56, 20.426], [4.854, 2.135, 20.865], [3.491, 2.168, 18.78], [8.176, 7.113, 16.506], [0.062, 1.472, 19.414], [3.625, 3.65, 13.019], [5.23, 7.587, 13.198], [9.112, 8.488, 16.556], [3.795, 5.931, 16.072], [4.714, 6.356, 17.375], [9.415, 0.306, 16.637], [1.156, 4.359, 12.37]]}, "structure_after_r2SCAN": {"cell_angstrom": [10.5, 10.5, 30.0], "elements": "O O O Si O O Si O O Si Si Si O O Si Si O Si O Si O Si Si Si O O Si O Si O O O Si Si O O Si O O Si O O Si O O O O O O O O O O Si O Si Si O O Si O O O O O O O O Si O O O O Hf Hf O O O O O O O O Hf Hf O O Hf O O O Hf O O O O Hf Hf O O O O Hf O Hf O O O Hf O Hf Hf O O O O O Hf Hf Hf O O O Hf Hf O O Hf O Hf O O O Hf O Hf O O O O Hf O Hf O O V O V O O O V O Ca O O O O O O V V O O O V O Ca O", "tags": "0110111100111100010000100000110111010111101111010000110011100111100010102121122122212112121111111122221112222122121112211221221112222211211222111111111111111111111111111", "positions_angstrom": [[9.99, 1.163, 5.486], [7.043, 1.177, 11.123], [0.772, 6.563, 17.769], [6.334, 0.602, 7.275], [10.36, 8.396, 9.447], [7.203, 5.897, 13.222], [7.563, 4.996, 11.942], [0.194, 9.532, 11.919], [8.33, 4.993, 7.978], [7.31, 4.896, 9.242], [0.626, 1.925, 9.365], [4.605, 8.982, 9.902], [8.468, 9.6, 10.639], [10.475, 2.935, 10.445], [10.016, 8.405, 7.866], [2.273, 7.023, 7.096], [2.165, 5.665, 6.197], [6.14, 6.836, 13.986], [5.89, 4.426, 8.562], [10.462, 2.546, 6.275], [2.137, 4.033, 8.267], [7.879, 7.685, 6.052], [2.752, 4.82, 12.27], [8.198, 4.75, 6.361], [9.816, 9.944, 7.365], [5.176, 10.099, 6.723], [4.969, 8.501, 6.945], [7.59, 0.715, 6.257], [6.437, 2.637, 10.821], [7.244, 5.841, 10.536], [8.616, 7.689, 7.49], [4.891, 2.344, 10.335], [0.074, 4.36, 11.198], [10.053, 9.637, 10.444], [2.608, 6.528, 8.62], [7.551, 3.361, 9.859], [9.007, 10.452, 6.04], [3.108, 4.751, 16.34], [3.086, 4.837, 10.649], [7.107, 10.314, 10.258], [3.473, 0.911, 11.966], [3.49, 7.952, 6.501], [3.697, 7.723, 12.395], [6.988, 7.781, 14.992], [0.082, 0.471, 9.759], [4.255, 0.312, 14.511], [8.546, 9.016, 5.288], [9.148, 4.712, 11.882], [6.987, 0.029, 8.64], [0.841, 7.789, 7.145], [8.214, 6.169, 5.518], [1.482, 3.083, 5.914], [3.025, 9.02, 13.062], [3.182, 10.601, 13.328], [6.249, 7.796, 6.207], [5.566, 3.624, 7.163], [2.122, 5.211, 9.413], [3.725, 7.985, 10.802], [2.246, 1.866, 9.705], [2.477, 4.132, 6.682], [10.492, 2.224, 7.857], [6.584, 3.673, 12.101], [5.939, 9.322, 10.742], [3.901, 10.415, 9.581], [2.863, 6.401, 12.742], [5.664, 2.043, 7.475], [4.088, 3.887, 6.534], [4.992, 8.235, 8.534], [3.61, 1.307, 10.393], [6.736, 4.058, 6.114], [0.608, 5.383, 10.026], [9.41, 3.754, 5.931], [3.967, 0.868, 22.943], [9.2, 7.839, 20.942], [2.554, 6.125, 23.428], [7.779, 4.531, 19.125], [3.137, 9.508, 21.122], [9.175, 2.627, 24.907], [9.177, 9.622, 24.908], [2.758, 6.172, 21.328], [1.439, 0.876, 23.142], [6.69, 4.377, 23.143], [1.117, 9.626, 24.954], [6.335, 5.823, 18.656], [10.471, 0.875, 24.534], [5.916, 1.813, 16.346], [1.186, 9.593, 17.374], [2.555, 9.625, 23.428], [2.939, 7.703, 19.247], [9.176, 6.127, 24.91], [9.605, 10.801, 14.377], [8.812, 4.451, 20.793], [0.425, 8.428, 20.055], [2.445, 4.701, 19.209], [7.874, 6.284, 21.286], [5.648, 10.529, 20.393], [4.148, 7.599, 20.849], [2.547, 3.297, 17.725], [9.218, 7.87, 22.95], [3.925, 9.623, 24.901], [9.219, 0.871, 22.951], [1.117, 2.626, 24.955], [4.429, 0.526, 16.477], [5.105, 5.699, 20.269], [1.997, 9.49, 19.204], [6.691, 0.878, 23.142], [3.966, 4.372, 22.944], [1.438, 4.375, 23.14], [5.218, 7.875, 24.529], [10.518, 3.31, 20.373], [7.807, 9.626, 23.435], [2.553, 2.626, 23.427], [8.132, 9.531, 21.282], [6.365, 2.626, 24.956], [7.644, 7.071, 17.747], [3.205, 2.074, 16.324], [7.994, 2.648, 21.324], [5.218, 0.874, 24.528], [10.471, 4.375, 24.534], [1.403, 6.337, 19.597], [2.612, 2.657, 21.398], [1.44, 7.875, 23.141], [6.692, 7.877, 23.144], [3.903, 4.078, 20.77], [5.218, 4.375, 24.528], [6.365, 6.125, 24.956], [7.45, 9.958, 18.769], [7.514, 0.875, 20.503], [5.765, 7.974, 19.549], [7.805, 2.626, 23.434], [3.924, 2.624, 24.898], [3.926, 6.127, 24.899], [1.118, 6.124, 24.954], [10.471, 7.874, 24.533], [1.701, 0.56, 13.862], [0.681, 7.923, 16.369], [3.968, 7.871, 22.943], [0.735, 2.354, 17.892], [0.55, 8.553, 14.429], [9.216, 4.374, 22.951], [7.806, 6.126, 23.436], [6.365, 9.628, 24.955], [3.88, 1.139, 20.638], [3.859, 10.434, 18.569], [1.598, 0.836, 19.995], [0.31, 10.0, 13.618], [5.584, 9.424, 17.08], [6.914, 2.826, 17.462], [2.69, 7.487, 15.869], [8.419, 2.675, 16.817], [9.464, 6.647, 15.743], [5.846, 9.54, 18.785], [5.102, 5.927, 14.886], [4.664, 3.457, 14.918], [9.4, 0.999, 19.386], [6.815, 1.968, 18.895], [5.99, 4.345, 17.272], [10.222, 5.987, 20.594], [5.184, 2.6, 21.096], [3.768, 2.588, 19.053], [8.251, 7.637, 16.245], [0.302, 1.904, 19.528], [3.675, 3.884, 13.119], [5.228, 7.641, 12.95], [9.22, 8.992, 16.602], [3.846, 6.284, 16.143], [4.708, 6.629, 17.496], [9.692, 0.744, 16.728], [1.17, 4.39, 12.381]]}, "run_times": ["melt and quench of 2 cells with the learned potential PET-MAD, 64 runs (169 atoms): 3,159 to 12,857 s each on 4 vCPUs (AMD EPYC, Intel Xeon).", "r²SCAN relaxation, 128 runs (169 atoms): 112 to 1,063 s each on 16 vCPUs (AMD EPYC, Intel Xeon).", "HSE06 single point, 4 runs (169 atoms): 953 to 1,256 s each on 16 vCPUs (AMD EPYC, Intel Xeon)."]}